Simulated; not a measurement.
{"formula": "Ba2BiV3O11", "space_group": "P2_1/c", "property": "relaxed structure and formation energy", "method": {"name": "r²SCAN", "program": "dft", "known_error": "On oxides and halides in our tests, it missed measured formation enthalpies by 0.07 eV per atom and volumes by 1% on average. Its competing phases and elements may have used any of our builds. Put on one zero, their energies agreed within 0.13 meV per atom in nine of ten, but about one magnetic run in fifty ended in another state."}, "notes": ["DFT took every step of the relaxation. No distortion of lower symmetry was looked for, except any that an order of spins or orbitals brings, so the crystal may be unstable against one.", "The values with spin–orbit coupling rest on a further run, with no atom moved. All the others leave it out. In our tests on four compounds of Pb, formation energies lay 0.12 eV per atom below measured enthalpies on average without the coupling, and 0.03 below with it.", "The hull is built from a list of measured and predicted phases of these elements, in the same method. Most of those were relaxed by a learned potential and then loosely by DFT, which in a few left the potential's cell as it was.", "In our tests the cohesive energies of 22 transition metals missed by 0.4 eV per atom on average, and a compound carries its elements' errors in proportion.", "Without spin–orbit coupling, which lowers free atoms of Tl, Pb, Bi and Po, the cohesive energy is too high.", "A label such as Ba1 counts that element's sites, in the structure's order.", "The formation energy is relative to bcc Ba, rhombohedral Bi, bcc V and O₂ molecules.", "A real form can lie above another if it is made at high pressure or temperature. DFT can also misrank two forms, as r²SCAN puts rutile above anatase, and hcp Co above bcc.", "With spin–orbit coupling a gap in r²SCAN is usually too narrow, so it needn't be nearer the real one than the gap without."], "caution": "Some of these results are doubtful; see the notes after them.", "structure": {"cell": {"a": 5.706, "b": 7.755, "c": 24.716, "beta": 103.13}, "sites": [["Ba", "4e", 0.114, 0.265, 0.3662], ["Ba", "4e", 0.2259, 0.7565, 0.9737], ["Bi", "4e", 0.5073, -0.0016, 0.7455], ["V", "4e", 0.0595, 0.7664, 0.2986], ["V", "4e", 0.3169, 0.016, 0.5913], ["V", "4e", 0.3502, 0.0234, 0.0922], ["O", "4e", 0.1716, 0.5414, 0.8208], ["O", "4e", 0.0485, 0.549, 0.0556], ["O", "4e", 0.0866, 0.5612, 0.5589], ["O", "4e", 0.0712, 0.6315, 0.3513], ["O", "4e", 0.2397, 0.2888, 0.2422], ["O", "4e", 0.2416, 0.699, 0.2538], ["O", "4e", 0.3344, 0.2543, 0.0837], ["O", "4e", 0.3285, 0.557, 0.1572], ["O", "4e", 0.4757, 0.0738, 0.4379], ["O", "4e", 0.4322, 0.5537, 0.6582], ["O", "4e", 0.4484, 0.0469, 0.9422]], "relaxed_in": "r²SCAN", "before_relaxation": {"source": "a measured one from the Crystallography Open Database", "space_group": "P2_1/c", "cell": {"a": 5.638, "b": 7.735, "c": 24.647, "beta": 103.16}, "sites": [["Ba", "4e", 0.114, 0.232, 0.3638], ["Ba", "4e", 0.223, 0.745, 0.9722], ["Bi", "4e", 0.4661, 0, 0.7502], ["V", "4e", 0.0485, 0.7423, 0.2986], ["V", "4e", 0.3287, 0.0201, 0.5916], ["V", "4e", 0.3563, 0.0197, 0.092], ["O", "4e", 0.063, 0.5479, 0.8115], ["O", "4e", 0.0648, 0.5627, 0.0542], ["O", "4e", 0.0733, 0.5517, 0.5629], ["O", "4e", 0.1128, 0.6347, 0.3579], ["O", "4e", 0.2494, 0.1979, 0.2419], ["O", "4e", 0.2538, 0.6988, 0.2581], ["O", "4e", 0.334, 0.246, 0.0845], ["O", "4e", 0.3721, 0.5575, 0.1577], ["O", "4e", 0.4376, 0.0529, 0.4393], ["O", "4e", 0.4405, 0.5589, 0.6584], ["O", "4e", 0.4729, 0.0635, 0.944]]}}, "values": {"formation_energy_eV_per_atom": -2.719, "energy_above_hull_meV_per_atom": 14, "cohesive_energy_eV_per_atom": 5.76, "band_gap_eV": 3.38, "gap_is_direct": false, "least_direct_gap_eV": 3.48, "density_g_per_cm3": 5.07, "volume_Å3_per_atom": 15.66, "magnetic_order": "none", "formation_energy_with_spin_orbit_eV_per_atom": -2.688, "band_gap_with_spin_orbit_eV": 3.21, "least_direct_gap_with_spin_orbit_eV": 3.29, "dimensions_of_bonding": 3, "is_polar": false, "nearest_neighbours_Å": {"V–O": 1.66, "Bi–O": 2.2, "Ba–O": 2.68}, "neighbours": {"Ba1 and Ba2": "11 O at 2.68 to 3.35 Å [more O from 3.73 Å]", "Bi": "7 O at 2.20 to 2.75 Å", "V1, V2 and V3": "4 O at 1.66 to 1.80 Å [VO₄ tetrahedron, angles 104 to 117°]", "O1": "1 V at 1.66 Å, 1 Ba at 2.68 Å and 1 Bi at 2.74 Å", "O2, O3, O9 and O11": "1 V at 1.66 to 1.68 Å and 3 Ba at 2.74 to 3.15 Å", "O4": "1 V at 1.66 Å and 2 Ba at 2.87 and 3.08 Å", "O5 and O6": "1 V at 1.76 to 1.78 Å, 2 Bi (1 at 2.20 to 2.24 and 1 at 2.63 to 2.75 Å) and 1 Ba at 3.23 to 3.31 Å", "O7": "2 V at 1.80 Å (167° apart) and 2 Ba at 3.15 and 3.19 Å", "O8": "1 V at 1.71 Å, 1 Bi at 2.23 Å (V–O–Bi 141°) and 1 Ba at 2.94 Å", "O10": "1 V at 1.70 Å, 1 Bi at 2.37 Å (V–O–Bi 148°) and 2 Ba at 3.12 and 3.35 Å"}, "shortest_distances_of_other_pairs_Å": {"Bi–V": 3.44, "Ba–V": 3.53, "V–V": 3.58, "Bi–Bi": 3.89}, "lowest_mixture_of_other_formulas": [{"formula": "Ba2V2O7", "space_group": "P-1", "share_of_atoms": 0.647, "formation_energy_eV_per_atom": -3.049, "structure_is_from": "the Materials Project"}, {"formula": "BiVO4", "space_group": "I4_1/a", "share_of_atoms": 0.353, "formation_energy_eV_per_atom": -2.116, "structure_is_from": "the Materials Project"}], "energy_above_that_mixture_meV_per_atom": 1}, "measured": ["The calculation began from the structure of COD 2002620 (Boje and Müller-Buschbaum, Zeitschrift für anorganische und allgemeine Chemie, 1993, doi:10.1002/zaac.19936190316).", "Measured: volume 15.39 Å³/atom (diffraction)."], "notes_on_the_results": {"notes": ["The crystal's relaxation moved far from the starting structure.", "Through its 11 O, Ba1 shares a face with 1 Ba, edges with 3 Ba, 4 Bi and 4 V, and corners with 2 Ba and 3 V. Through its 11 O, Ba2 shares a face with 1 Ba, edges with 7 Ba and 6 V, and corners with 2 Ba and 1 V. Through its 7 O, Bi shares edges with 4 Ba, 2 Bi and 1 V, and corners with 5 V. Through its 4 O, V1 shares edges with 1 Ba and 1 Bi, and corners with 3 Ba and 3 Bi. Through its 4 O, V2 shares edges with 4 Ba, and corners with 1 Ba, 1 Bi and 1 V (V–O–V 167°). Through its 4 O, V3 shares edges with 5 Ba, and corners with 1 Bi and 1 V (V–O–V 167°).", "The crystal lies 14 meV per atom above another structure of this formula, one from the Materials Project in space group P2_1/c too but with its atoms arranged differently. That structure has a formation energy of −2.733 eV per atom and 15.5 Å³ per atom, and is listed with 68 atoms in its primitive cell. On its own mesh of k-points, that structure's gap is 3.5 eV in r²SCAN.", "No moments survive from a start with parallel spins.", "The band gap is indirect, from the zone-boundary point k = (0.5, 0, 0) to the zone-boundary point k = (0, 0.5, 0). The least direct gap lies at Γ. Here k is in the reciprocal axes of the conventional cell.", "Its band edges weren't searched for again with spin–orbit coupling, so its gap with that may be too wide.", "Without spin–orbit coupling, a wide gap in r²SCAN of an oxide of Bi is typically within about 10% of the measured edge of absorption."]}, "run_times": {"relaxation_and_ground_state": ["The learned potential PET-OMat, first guess at the structure, which DFT may not use (68 atoms): 19 s on 4 vCPUs (AMD EPYC).", "r²SCAN single point, 5 runs (68 atoms): from 11 s (8 k-points) to 32 s (40 k-points) on 16 vCPUs (AMD EPYC), summing to 2.0 min.", "r²SCAN relaxation, 3 runs (68 atoms): from 26 s (12 k-points, 5 steps) to 38 s (12 k-points, 8 steps) on 16 vCPUs (AMD EPYC), summing to 97 s.", "r²SCAN single point with band energies, 3 runs (68 atoms, 12 k-points): from 20 s (bands at 8 k-points) to 38 s (bands at 37 k-points) on 16 vCPUs (AMD EPYC), summing to 92 s.", "r²SCAN+SOC single point with band energies (68 atoms, 8 k-points, bands at 15 k-points): 83 s on 16 vCPUs (AMD EPYC).", "Together these used 1.8 vCPU-hours."]}}